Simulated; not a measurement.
{"conductor": "TiSi2 (C54)", "space_group": "Fddd", "boundary": "(131) twin boundary", "disorientation_deg": 67, "guest": "Ti in place of Si", "series": ["The resistance that guests add to the (131) twin boundary of TiSi2 (C54)", "The resistance that Ti adds to conductors' grain boundaries"], "method": "Landauer transmission at zero bias between two semi-infinite perfect crystals, from plane-wave PAW DFT in our DFT code, in r²SCAN, PBEsol and LAK (the meta-GGA of Lebeda, Aschebrock and Kümmel), all on one structure. The junction's potential comes from a slab of 132 atoms, with about 15 Å or more of each crystal, k-points that span 38 Å or more, a Gaussian smearing of 0.1 eV and no search for lower electronic states. Each crystal's potential comes from a bulk run of its own. The plane waves fade out smoothly around 360 eV in r²SCAN, 330 eV in PBEsol and 570 eV in LAK. The conductance per area, G, is averaged over the electrons' energies at 300 K, with the atoms at rest, and is summed over 845 inequivalent k-points in r²SCAN, which the program refined. With G₁ and G₂ the perfect crystals' ballistic conductances, the specific resistance is 1/G − (1/G₁ + 1/G₂)/2, a formula that takes the arriving electrons' directions to be randomised. 1 fΩ m² is 10⁻¹⁵ Ω m². Those sizes and methods are of the cell with 2.74 guests per nm². The clean boundary has the same cutoffs, in its own repeat.", "structure_found_by": "The clean boundary is flat, ordered and at 0 K. 1,175 trials on interatomic potentials, ranked by the learned potential PET-MAD, proposed its forms, at the crystal's own composition. r²SCAN relaxed the best in a periodic bicrystal, whose boundaries are about 14 Å apart, and this is the lowest that ended soundly, or the simplest that ties with it. It was then set between two perfect crystals at r²SCAN's lattice, which were held at the offset of that bicrystal's grains, and r²SCAN relaxed the 21 Å between them again, in a slab with about 7 Å or more of each. At 1.37 guests per nm², a learned potential proposed the guest's sites, r²SCAN relaxed 7 of them, and the lowest sound one was taken. Each denser cell starts from that site in a smaller repeat, with no new search, so it needn't be the lowest form at its coverage, and whether it would form wasn't calculated. Every cell was relaxed as a bicrystal with guests at one of its two boundaries, whose grains could part and slide, and then between perfect crystals as the clean one was. The guests are an ordered array, and not a random one. The dilute guest had no moment over 0.1 μB, so no cell has spin.", "tests": "On 15 ordered grain boundaries in 11 conductors, 25 Å of each crystal in the slab changed the resistance by at most 0.5%. Relaxing a region about 10 Å thicker around each of those boundaries changed its resistance by at most 2%. As a second code, SIESTA with TBtrans repeated 200 of our smaller ordered boundaries in PBEsol, on the same structures and by the same formula. Of those, 95 had a guest, and 183 were drawn at random. It gave no result on 2 more. Our DFT code's whole resistance differed from SIESTA's by a median 1.3%, and by at most 20%. In seven null tests, in which the guest was the host's own atom in a shaken supercell, the resistance came within 1.5% of the clean boundary's, and our margin for a real change is twice that. Without the refined run, what the guests add in the main method moved by a median 0.2% of the clean boundary's resistance, and by at most 3%, in 51 cells of 19 cases. A null test at copper's coherent twin was then 3.6% off, so without that run the margin is 7% at a boundary that reflects under a tenth.", "lab_check": "We found no usable measurement of what a known amount of an impurity adds to a boundary's resistance. On elemental metals' clean boundaries this method missed its lab check, as in earlier studies, since real polycrystals resisted up to several times as much.", "the_dilute_site": {"about": "In r²SCAN, PBEsol and RPBE, on r²SCAN's structures, scaled to each method's lattice, at a fixed length and at 0 K. A negative energy favours the boundary over the guest's lowest such site in the bulk. In 20 tests, twice the area moved such an energy by about 0.04 eV on average (3 to 6% of the mean size), and by 0.2 eV at most. The lab check above isn't of these energies.", "sort": "in place of Si", "distance_from_the_boundary's_plane_A": 0.39, "segregation_energy_eV": {"r²SCAN": -0.99, "PBEsol": -0.97, "RPBE": -0.91}}, "by_coverage": [{"guests_per_nm2": 1.37, "guests'_spacing_along_their_rows_and_between_those_A": [8.3, 8.8], "doubts": ["Some of these results are doubtful; see the notes after them."], "results": {"r²SCAN": {"specific_resistance_fOhm_m2": 1.89, "conductance_per_fOhm_m2": 0.2862, "perfect_crystal's_ballistic_conductance_per_fOhm_m2": 0.624, "percent_of_channels_reflected": 54.1, "program's_estimate_of_the_k_sum's_error_in_the_conductance_percent": 0.7}, "PBEsol": {"specific_resistance_fOhm_m2": 1.89, "conductance_per_fOhm_m2": 0.2858, "perfect_crystal's_ballistic_conductance_per_fOhm_m2": 0.623, "percent_of_channels_reflected": 54.1, "program's_estimate_of_the_k_sum's_error_in_the_conductance_percent": 0.7}, "LAK": {"specific_resistance_fOhm_m2": 1.87, "conductance_per_fOhm_m2": 0.289, "perfect_crystal's_ballistic_conductance_per_fOhm_m2": 0.628, "percent_of_channels_reflected": 54.0, "program's_estimate_of_the_k_sum's_error_in_the_conductance_percent": 0.7}}, "clean_boundary's_specific_resistance_fOhm_m2": {"r²SCAN": 1.94, "PBEsol": 1.92, "LAK": 1.91}, "added_resistance_fOhm_m2": {"r²SCAN": -0.05, "PBEsol": -0.03, "LAK": -0.04}, "added_as_percent_of_the_clean": {"r²SCAN": -3, "PBEsol": -1, "LAK": -2}, "agreement": "The change is within our margin of 3% in every method.", "in_r²SCAN": {"guest's_neighbours_within_1.25_times_its_shortest_bonds_A": {"Si": [2.48, 2.58, 2.59, 2.61, 2.64, 2.76, 2.92], "Ti": [2.75, 2.91, 2.94]}, "widening_over_the_clean_boundary_A": 0.1, "grains'_slide_from_the_start_A": 0.16, "largest_change_in_a_distance_under_3.5_A_from_the_start_A": 0.08, "guest's_Bader_charge_e": 1.12}, "notes_on_the_results": {"doubts": ["In r²SCAN and PBEsol and LAK this cell or the clean one lacks the second, refined self-consistent run, so their difference is less sure."]}}, {"guests_per_nm2": 2.74, "guests'_spacing_along_their_rows_and_between_those_A": [4.9, 7.5], "doubts": ["Some of these results are doubtful; see the notes after them."], "results": {"r²SCAN": {"specific_resistance_fOhm_m2": 2.77, "conductance_per_fOhm_m2": 0.2288, "perfect_crystal's_ballistic_conductance_per_fOhm_m2": 0.624, "percent_of_channels_reflected": 63.3, "program's_estimate_of_the_k_sum's_error_in_the_conductance_percent": 0.7}, "PBEsol": {"specific_resistance_fOhm_m2": 2.76, "conductance_per_fOhm_m2": 0.229, "perfect_crystal's_ballistic_conductance_per_fOhm_m2": 0.623, "percent_of_channels_reflected": 63.2, "program's_estimate_of_the_k_sum's_error_in_the_conductance_percent": 0.7}, "LAK": {"specific_resistance_fOhm_m2": 2.71, "conductance_per_fOhm_m2": 0.2324, "perfect_crystal's_ballistic_conductance_per_fOhm_m2": 0.628, "percent_of_channels_reflected": 63.0, "program's_estimate_of_the_k_sum's_error_in_the_conductance_percent": 0.7}}, "clean_boundary's_specific_resistance_fOhm_m2": {"r²SCAN": 1.94, "PBEsol": 1.92, "LAK": 1.91}, "added_resistance_fOhm_m2": {"r²SCAN": 0.83, "PBEsol": 0.84, "LAK": 0.8}, "added_as_percent_of_the_clean": {"r²SCAN": 42, "PBEsol": 44, "LAK": 42}, "agreement": "All 3 methods with a value have it raise the resistance, by 42% to 44%.", "in_r²SCAN": {"guest's_neighbours_within_1.25_times_its_shortest_bonds_A": {"Si": [2.51, 2.54, 2.6, 2.63, 2.64, 2.65, 3.02], "Ti": [2.81, 2.95, 2.95]}, "widening_over_the_clean_boundary_A": 0.15, "grains'_slide_from_the_start_A": 0.09, "largest_change_in_a_distance_under_3.5_A_from_the_start_A": 0.32, "guest's_Bader_charge_e": 1.15}, "notes_on_the_results": {"doubts": ["In r²SCAN and PBEsol and LAK this cell or the clean one lacks the second, refined self-consistent run, so their difference is less sure."]}}], "the_boundary": {"about": "In r²SCAN, for the clean boundary in the periodic bicrystal. A bond joins unlike atoms within 3.47 Å. An atom is disturbed if its neighbours lie, as a root mean square, over a tenth of the shortest bond from their places in either grain.", "lattice_constants_A": [4.779, 8.228, 8.521], "energy_J_m2": 0.543, "excess_volume_A3_per_A2": -0.03, "repeat's_area_A2": 36.6, "the_boundary's_plane_is": "no mirror or glide plane", "disturbed_atoms_per_nm2": 32.8, "net_bonds_missing_per_nm2": 2.7, "shortest_distances_A": {"bicrystal": {"Si–Si": 2.42, "Si–Ti": 2.49, "Ti–Ti": 3.11}, "bulk": {"Si–Si": 2.52, "Si–Ti": 2.55, "Ti–Ti": 3.19}}}, "structure_at_2.74_guests_per_nm2": {"guest's_place_among_the_atoms_between_counted_from_0": 29, "repeat_in_the_plane_A": [[4.885, 0.0, 0.0], [1.3787, 7.4844, 0.0]], "lower_crystal": {"fills_the_heights_below_A": 2.972, "vectors_A": [[-4.885, 0.0, 0.0], [-1.3787, -7.4844, 0.0], [-2.5475, -3.482, 2.2912]], "atoms_A": [["Ti", 2.501, 3.419, 12.423], ["Ti", 3.775, 4.029, 9.559], ["Si", 5.049, 3.904, 5.578], ["Si", 5.049, 5.374, 7.812], ["Si", 3.775, 2.503, 7.239], ["Si", 3.775, 5.556, 11.879]]}, "atoms_between_A": [["Si", 3.88, 4.855, 3.236], ["Ti", 5.05, 2.381, 3.261], ["Si", 2.71, 7.386, 3.29], ["Si", 1.438, 5.991, 4.955], ["Ti", 2.605, 3.51, 4.983], ["Si", 3.775, 1.038, 5.014], ["Si", 1.333, 1.369, 5.518], ["Ti", 3.879, 6.38, 5.548], ["Si", 5.05, 3.906, 5.578], ["Si", 3.773, 2.504, 7.233], ["Ti", 0.06, 0.029, 7.273], ["Si", 2.608, 5.03, 7.296], ["Si", 5.047, 5.381, 7.82], ["Ti", 1.327, 2.896, 7.836], ["Si", 2.5, 0.418, 7.869], ["Si", 2.601, 6.499, 9.531], ["Ti", 3.772, 4.05, 9.563], ["Si", 4.934, 1.553, 9.567], ["Si", 2.493, 1.918, 10.101], ["Si", 1.334, 4.411, 10.172], ["Ti", 5.041, 6.901, 10.177], ["Ti", 1.247, 0.538, 11.82], ["Si", 4.921, 3.045, 11.845], ["Si", 3.75, 5.57, 11.96], ["Si", 1.245, 5.804, 12.285], ["Si", 3.697, 1.022, 12.316], ["Ti", 2.453, 3.418, 12.468], ["Si", 0.997, 1.867, 14.126], ["Ti", 4.868, 4.355, 14.182], ["Ti", 2.704, 6.352, 14.247], ["Ti", 3.456, 1.559, 14.854], ["Si", 2.396, 3.874, 14.983], ["Si", 5.203, 6.646, 15.057], ["Ti", 1.029, 0.444, 16.557], ["Si", 3.644, 5.459, 16.559], ["Si", 4.783, 2.918, 16.592], ["Ti", 1.211, 5.079, 17.071], ["Si", 2.326, 2.587, 17.103], ["Si", 3.497, 0.118, 17.296], ["Ti", 3.613, 3.934, 18.834], ["Si", 4.797, 1.479, 18.884], ["Si", 2.431, 6.397, 18.906], ["Si", 4.875, 6.057, 19.427], ["Ti", 2.339, 1.052, 19.456], ["Si", 1.177, 3.557, 19.462], ["Si", 2.448, 4.929, 21.13], ["Ti", 6.16, 7.409, 21.15], ["Si", 3.607, 2.402, 21.202], ["Si", 1.167, 2.067, 21.7], ["Ti", 4.888, 4.534, 21.727], ["Si", 3.718, 7.011, 21.767], ["Si", 3.612, 0.931, 23.419], ["Ti", 2.445, 3.411, 23.449], ["Si", 1.275, 5.885, 23.471]], "upper_crystal": {"fills_the_heights_above_A": 23.736, "vectors_A": [[4.885, 0.0, 0.0], [1.3787, 7.4844, 0.0], [2.5475, 3.482, 2.2912]], "atoms_A": [["Ti", 3.719, 4.018, 26.314], ["Ti", 2.445, 3.408, 23.45], ["Si", 1.171, 3.532, 19.469], ["Si", 1.171, 2.062, 21.703], ["Si", 2.445, 4.934, 21.13], ["Si", 2.445, 1.881, 25.77]]}}, "run_times": ["r²SCAN relaxation between two leads, in our DFT code (90 atoms): 16 s on one H200.", "r²SCAN relaxation of a bicrystal and its third vector, in our DFT code, 2 runs (144 atoms): 148 to 300 s each on 32 vCPUs (Intel Xeon).", "r²SCAN relaxation between two leads, in our DFT code, 2 runs (90 to 180 atoms): 114 to 327 s each on 32 vCPUs (AMD EPYC, AMD EPYC 9755).", "r²SCAN transmission in our DFT code, 3 runs (132 to 264 atoms): 889 to 4,663 s each on 32 vCPUs (AMD EPYC, Intel Xeon).", "PBEsol transmission in our DFT code, 3 runs (132 to 264 atoms): 729 to 3,600 s each on 32 vCPUs (AMD EPYC, AMD EPYC 9755).", "LAK transmission in our DFT code, 3 runs (132 to 264 atoms): 2,185 to 6,390 s each on 32 vCPUs (AMD EPYC 9755, Intel Xeon).", "r²SCAN relaxation of a bicrystal and its third vector, in our DFT code, 2 runs (72 atoms): 118 to 191 s each on 16 vCPUs (AMD EPYC 9755, Intel Xeon Platinum 8375C)."]}